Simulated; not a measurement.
{"formula": "C24H32FeN8O4", "space_group": "P-1", "property": "orbital make-up of the electronic states", "method": {"name": "r²SCAN+rVV10, with Löwdin's projections of the states", "program": "our DFT code", "known_error": "In our tests on 61 crystals, our DFT code and VASP agreed within 0.05 eV on a centre and 1 point on a share nine times in ten, but another choice of orbitals often changes a share by 10 to 60% of itself, and typically moves a centre by 0.1 eV, or by 0.3 for an early metal's d and 0.7 for a metal's p."}, "notes": ["Our DFT code projects the states on free atoms' orbitals, made orthogonal by Löwdin's method, and our own script averages over energy, so counts and shares are approximate.", "A shell's centre is the mean energy of the middle 80% of its filled states, over all its element's atoms, and its marks are the means around their 10% and 90% points. Its count includes its share of the bonds, so a formally empty shell has one too.", "Energies are from the valence-band top, and states are counted down to −12 eV. A shell may have gaps between its marks, so its centre is a mean and needn't be a level. Weight in a distant band can pull a mark far out, and the centre too.", "The shares of the highest filled and the lowest empty state are means over any states that are degenerate with them. Those within 0.3 eV can differ, since a flatter band nearby can outweigh that state.", "The rest of the states lies in shells that aren't named, such as most elements' outer s, or in no orbital, as between the atoms. Most metals' empty p shells aren't projected on, so their neighbours' counts and shares take in part of that weight.", "The remaining notes are on the crystal's structure and ground state.", "Without a U, the gap in r²SCAN+rVV10 of a compound with moments on an open d shell can be several times too narrow.", "r²SCAN+rVV10 can choose the wrong magnetic order, or give one to a crystal that really has none."], "caution": "Some of these results are doubtful; see the notes after them.", "structure": {"cell": {"a": 7.291, "b": 8.616, "c": 11.312, "alpha": 78.6, "beta": 89.53, "gamma": 69.92}, "sites": [["N", "2i", 0.1664, 0.593, 0.4731], ["N", "2i", 0.2022, 0.9897, 0.1311], ["N", "2i", 0.2135, 0.99, 0.8779], ["N", "2i", 0.2809, 0.4724, 1.0187], ["H", "2i", 0.0058, 0.3989, 0.6775], ["H", "2i", 0.0565, 0.2047, 0.6309], ["H", "2i", 0.0166, 0.7903, 0.5503], ["H", "2i", 0.1324, 0.6647, 0.8782], ["H", "2i", 0.1557, 0.716, 0.2908], ["H", "2i", 0.2523, 0.3407, 0.1916], ["H", "2i", 0.2485, 0.3425, 0.4516], ["H", "2i", 0.3183, 0.5222, 0.1874], ["H", "2i", 0.283, 0.2507, 0.9679], ["H", "2i", 0.2478, 0.9205, 0.4082], ["H", "2i", 0.2504, 0.9261, 0.6248], ["H", "2i", 0.2989, 0.4128, 0.8477], ["H", "2i", 0.3771, 0.3769, 0.571], ["H", "2i", 0.4293, 0.4364, 0.4179], ["H", "2i", 0.493, 0.3329, 0.1583], ["H", "2i", 0.5052, 0.2922, 0.9508], ["Fe", "1a", 0, 0, 0], ["C", "2i", 0.06, 0.6808, 0.3576], ["C", "2i", 0.1338, 0.6649, 0.57], ["C", "2i", 0.164, 0.6307, 0.9766], ["C", "2i", 0.3393, 0.4137, 0.1469], ["C", "2i", 0.3141, 0.4279, 0.4787], ["C", "2i", 0.3457, 0.3498, 0.9414], ["C", "2i", 0.3397, 0.9863, 0.1852], ["C", "2i", 0.3435, 1.0019, 0.8202], ["C", "2i", 0.3576, 0.9571, 0.4481], ["C", "2i", 0.3583, 0.9613, 0.5698], ["C", "2i", 0.5015, 0.9867, 0.2479], ["C", "2i", 0.4999, 0.9947, 0.3757], ["O", "2i", 0.0969, 0.7334, 0.0434], ["O", "2i", 0.2193, 0.6029, 0.6706]], "relaxed_in": "r²SCAN+rVV10", "starting_structure": "a measured one from the Crystallography Open Database"}, "values": {"filled_shells": {"N 2p": {"electrons_per_atom": 3.3, "centre_eV": -5.81, "lower_mark_eV": -9.0, "upper_mark_eV": -2.2}, "H 1s": {"electrons_per_atom": 0.7, "centre_eV": -7.06, "lower_mark_eV": -10.5, "upper_mark_eV": -4.2}, "Fe 3d": {"electrons_per_atom": 6.1, "centre_eV": -3.07, "lower_mark_eV": -6.9, "upper_mark_eV": -0.3}, "C 2p": {"electrons_per_atom": 2.7, "centre_eV": -6.73, "lower_mark_eV": -10.1, "upper_mark_eV": -3.5}, "O 2p": {"electrons_per_atom": 4.7, "centre_eV": -5.12, "lower_mark_eV": -8.9, "upper_mark_eV": -2.5}}, "shares_within_0.3_eV_of_the_valence_band_top_percent": {"Fe 3d": 79, "C 2p": 17, "N 2p": 2, "the rest": 2}, "shares_within_0.3_eV_of_the_conduction_band_bottom_percent": {"Fe 3d": 79, "C 2p": 15, "N 2p": 4, "O 2p": 1, "H 1s": 1, "the rest": 2}, "shares_of_the_highest_filled_state_percent": {"Fe 3d": 80, "C 2p": 17, "N 2p": 2, "the rest": 2}, "shares_of_the_lowest_empty_state_percent": {"Fe 3d": 77, "C 2p": 17, "N 2p": 3, "O 2p": 1, "H 1s": 1, "the rest": 2}}, "ground_state": {"method": "r²SCAN+rVV10", "program": "our DFT code", "energy_above_hull_meV_per_atom": 206, "magnetic_order": "antiferromagnetic"}, "notes_on_the_results": {"notes": ["What a shell has below the lowest energy that is counted, as in the 2s bands of N, O and F, is left out, so its count can be short. That limit may run through a band here, so the marks and centres of H 1s and C 2p may depend on it.", "The remaining notes are on the crystal's structure and ground state.", "The crystal's relaxation moved far from the starting structure."]}, "run_times": {"this_property": ["Our DFT code, r²SCAN+rVV10 single point with density of states (138 atoms, 3×3×3 k-mesh, 175-point k-mesh for the density of states, spin-polarised): 23 min on 16 vCPUs (AMD EPYC)."]}}